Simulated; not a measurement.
{"material": "amorphous Si₅₀P₃₀K₂₀ oxide", "nominal_atomic_percent": {"K": 7.02, "O": 64.91, "P": 10.53, "Si": 17.54}, "how_its_cells_were_made": "The learned potential PET-MAD-S 1.6 cooled 6 melts of about 103 atoms (starting temperature 3800 to 4500 K) at 83 to 98 K/ps, with its pressure corrected to DFT's, to 45% of their starting temperature, and then to 300 K in a few ps. VASP, in r²SCAN+rVV10 without spin, then relaxed each glass's atoms and volume at 0 K. Springs kept the hot anions from pairing. So fast a quench leaves more disorder than a real glass has, and the composition may really crystallise or unmix.", "cell": "Number 3 of 6. One cell's values scatter about the glass's.", "atoms_in_the_cell": {"K": 8, "O": 65, "P": 10, "Si": 18}, "structure": {"method": "A learned potential's quench, last relaxed in r²SCAN+rVV10 by our DFT code.", "cubic_cell_side_angstrom": 11.753, "positions_angstrom": {"K": [[3.12, 4.49, 5.95], [0.51, 2.76, 3.36], [11.36, 2.04, 11.27], [7.27, 6.3, 4.25], [10.79, 6.03, 4.8], [9.57, 7.02, 8.54], [0.89, 9.47, 10.63], [10.19, 11.2, 8.06]], "O": [[3.55, 8.02, 5.55], [1.53, 6.61, 4.97], [8.0, 8.11, 1.99], [8.36, 4.15, 7.64], [3.58, 11.0, 0.33], [9.25, 5.58, 2.65], [2.37, 7.94, 7.97], [1.91, 2.4, 9.59], [5.06, 8.24, 7.54], [3.11, 7.41, 3.21], [6.83, 2.13, 0.1], [9.85, 9.04, 3.54], [6.74, 2.24, 8.8], [9.18, 3.13, 2.89], [3.32, 0.29, 9.9], [10.28, 3.66, 5.64], [9.08, 0.84, 3.71], [0.38, 6.53, 8.52], [9.2, 7.91, 5.92], [9.3, 1.28, 1.16], [5.48, 7.47, 2.02], [5.59, 11.35, 10.69], [4.39, 8.29, 10.08], [7.68, 2.93, 5.36], [3.29, 10.18, 7.12], [4.49, 1.59, 11.73], [3.08, 3.45, 3.45], [6.69, 9.3, 9.38], [2.16, 6.91, 10.23], [8.77, 2.9, 10.12], [8.12, 10.94, 10.93], [0.28, 11.16, 3.5], [0.94, 10.78, 8.39], [8.82, 10.57, 5.44], [2.65, 0.92, 7.6], [10.59, 11.21, 10.82], [7.0, 6.68, 0.03], [6.8, 0.44, 5.02], [9.04, 1.89, 7.48], [6.32, 6.67, 9.27], [9.52, 10.11, 1.1], [5.18, 4.85, 3.82], [11.22, 9.67, 5.62], [2.77, 5.48, 8.23], [5.2, 2.38, 4.2], [5.08, 3.18, 1.89], [5.53, 2.2, 6.64], [3.26, 7.84, 0.64], [4.56, 5.89, 11.08], [5.59, 0.09, 8.06], [6.73, 4.39, 10.56], [2.59, 11.72, 2.71], [5.2, 0.38, 2.02], [10.94, 4.1, 1.36], [1.16, 10.1, 1.39], [0.61, 0.89, 1.53], [1.45, 11.35, 5.78], [6.37, 9.25, 0.27], [7.71, 10.48, 3.07], [4.22, 9.67, 2.45], [4.33, 2.27, 8.76], [9.55, 8.89, 10.63], [7.15, 1.74, 2.49], [1.68, 9.1, 4.32], [8.49, 4.17, 0.71]], "P": [[5.58, 1.55, 8.04], [2.39, 7.73, 4.54], [9.58, 4.36, 1.87], [4.56, 3.58, 3.34], [1.85, 6.57, 8.66], [9.55, 10.25, 11.26], [4.27, 0.24, 11.13], [1.09, 11.38, 2.12], [2.92, 1.56, 8.97], [8.7, 1.7, 2.43]], "Si": [[6.73, 7.87, 1.06], [9.71, 9.19, 5.18], [6.37, 2.0, 5.22], [6.14, 5.86, 10.68], [4.0, 8.12, 2.05], [3.55, 8.61, 7.1], [8.25, 2.81, 8.58], [1.99, 11.15, 7.31], [0.7, 10.32, 4.81], [3.57, 7.18, 10.96], [5.63, 8.12, 9.04], [5.81, 1.81, 1.36], [8.06, 11.46, 4.33], [8.99, 3.2, 6.34], [7.72, 3.34, 11.32], [6.72, 10.17, 10.75], [3.91, 11.16, 1.97], [8.8, 9.46, 2.39]]}}, "density": {"method": "The volume that VASP's r²SCAN+rVV10 gave after the learned potential's quench.", "known_error": "It was 4% from the measured density (root mean square) in 45 oxide glasses and dense films.", "g_per_cm3": 2.22}, "thermal_conductivity": {"method": "Calculated by the harmonic theory of Allen and Feldman, in r²SCAN+rVV10 without spin, by our plane-wave PAW DFT code. That relaxed the cell's atoms again at its volume, to 0.003 eV/Å, and found its force constants by perturbation theory, at 500 eV and Γ. They were interpolated to 4×4×4 wavevectors, with the long-ranged forces of the Born charges. A mode's diffusivity sums its couplings to the others by the heat flux, and we gave that sum's delta function a Gaussian's standard deviation of 1.4 meV, which is four spacings of the lower half of the modes. The modes have Bose–Einstein statistics, and the structure is frozen at every temperature. Anharmonicity, the long free paths of sound waves, any electrons' heat and a film's interfaces are left out.", "known_error": "It usually reads low, and it failed its check on films. For about 55 bulk oxide glasses at room temperature, it gave a median 0.8 of the measured value, and 0.65 to 1.1 for eight in ten. About a quarter of those were measured as diffusivities, which we multiplied by our own heat capacities. For 19 oxide and nitride films the median was 0.8 too, but that range was 0.5 to 1.6, and it predicted the changes between one laboratory's films no better than assuming none. In–Zn and In–Ga–Zn oxides read 0.45 to 0.75, and no oxide of Hf or Zr could be checked. Other temperatures are nearly unchecked, and the cold values can be much lower still, as Si₃N₄'s was at 100 K.", "at_300_k_w_per_m_k": 0.489, "along_x_y_and_z_at_300_k_w_per_m_k": [0.403, 0.375, 0.689], "by_temperature_w_per_m_k": {"100 K": 0.29, "150 K": 0.366, "200 K": 0.419, "250 K": 0.458, "300 K": 0.489, "400 K": 0.534, "500 K": 0.563, "600 K": 0.583}}, "dielectric_response": {"method": "Perturbation theory in r²SCAN+rVV10 by our DFT code, on a shifted 2×2×2 mesh, with the ions' part from the harmonic modes at Γ. One soft mode can dominate that part in a cell.", "known_error": "These weren't themselves checked against measurements. In 356 oxide cells both constants were a median 2% above those of a method in VASP, whose static constant erred by about 25% against measured oxides. That one was 1.6 to 1.8 times too high for five of nine films with much La or Zr, and only 0.4 to 0.6 of the four highest measured constants, those of Nb₂O₅, SrTa₂O₆, LaLuO₃ and a bismuth borate.", "electronic_dielectric_constant": 2.11, "static_dielectric_constant": 5.04, "mean_born_charges_e": {"K": 1.2, "O": -1.5, "P": 3.23, "Si": 3.08}}, "run_times": ["r²SCAN+rVV10 relaxation, perturbation theory with a field and Allen–Feldman sums in our DFT code (101 atoms): 540 s on 16 vCPUs (AMD EPYC)."]}